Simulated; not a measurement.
{"formula": "Ag3Al", "space_group": "I4/mmm", "property": "optical response and colour of a metal", "method": {"name": "r²SCAN", "program": "dft", "known_error": "In our tests on 21 metals, its reflectance near 633 nm missed the measured one by 4 percentage points in the median, but by 19 to 28 in copper, TiN and AuAl₂, and in an earlier test by 38 in VN."}, "notes": ["The spectrum is that of independent particles, without local fields or spin–orbit coupling. The free electrons' damping isn't calculated, but taken as 0.1 eV. The transitions between bands are smeared by 0.1 eV, and their lifetimes, which would smooth peaks and dips, are left out.", "A reflectance is a flat surface's at normal incidence, and the colour is that of its mirror reflection in daylight. They and ε are means over polarisations. The film is free-standing and has that mean ε, and the sunlight is AM1.5G. The sphere is far smaller than the wavelength, and a value for a range is a mean over photon energy. The dip is the lowest clear local minimum from 390 to 750 nm, and its place is only rough.", "r²SCAN puts the filled d bands of Ag too high, so any transitions from them begin too low, in a true metal by some tenths of an eV.", "The lowest plasmon is taken as the first energy at which ε₁ rises through zero with an ε₂ under 2, or under 5 if that zero is sharp."], "structure": {"cell": {"a": 4.033, "c": 8.182}, "sites": [["Ag", "2a", 0, 0, 0], ["Ag", "4d", 0, 0.5, 0.25], ["Al", "2b", 0, 0, 0.5]], "relaxed_in": "r²SCAN", "starting_structure": "a calculated one from the Alexandria database"}, "values": {"unscreened_plasma_energy_of_free_electrons_eV": 8.75, "least_unscreened_plasma_energy_over_polarisations_eV": 8.5, "polarisation_of_plasmon_and_onset": "none, as they are those of the mean ε", "lowest_plasmon_eV": null, "interband_onset_eV": null, "reflectance_percent": {"450 nm": 59, "550 nm": 67, "633 nm": 77, "650 nm": 79}, "permittivity_at_633_nm": {"ε1": -13, "ε2": 8.3}, "dip_in_reflectance": {"wavelength_nm": 440, "reflectance_percent": 59}, "interband_ε2": {"0.5 eV": 7.2, "0.75 eV": 15, "1 eV": 9.5, "1.25 eV": 6.2, "1.5 eV": 6.8, "2 eV": 7.3, "3 eV": 8.5, "5 eV": 3.9}, "plasmonic_quality_−ε1/ε2_at_633_nm": 1.6, "colour_CIELAB": {"L*": 86, "a*": 4, "b*": 7, "C*": 8}, "sunlight_absorbed_by_an_opaque_piece_percent": 19, "daylight_through_a_10_nm_film_percent": 38, "width_of_hyperbolic_range_eV": 0.0, "absorption_of_a_small_sphere_in_water_um2_per_um3": {"400 to 700 nm": 22, "700 to 1350 nm": 1.8}, "mean_interband_ε2_from_800_to_2500_nm": 9.1}, "ground_state": {"method": "r²SCAN", "program": "dft", "energy_above_hull_meV_per_atom": 36, "magnetic_order": "none"}, "notes_on_the_results": {"notes": ["The free electrons' plasma energy is 8.75 eV (8.9 across c and 8.5 along c). The mean ε₁ first rises through zero at 7.58 eV, but with an ε₂ of 2.5 that is too damped to count as a plasmon. With such a loss a zero counts only if its width is under a fifth of its energy, and this one's width is 6.07 eV. The mean ε has no plasmon up to 22 eV.", "Up to 8 eV, the mean ε₂ of the transitions between bands has local peaks of 17 at 0.8 eV and 8.7 at 2.8 eV. It is already over 1 at 0.3 eV, the lowest energy that is looked at, so no onset is given.", "The absorption of a small sphere of it in water has no strong, clear peak between 0.5 and 5 eV, but rises to 109 μm² per μm³ by 5 eV. The sphere's plasmon needs ε₁ near −3.5 and a small ε₂.", "From 7.53 eV to 7.70 eV, ε₁ is negative for one polarisation and positive for another. But to count as hyperbolic it has to be larger in size than ε₂ in both, and no such range is 0.05 eV wide. Within that stretch it comes nearest at 7.61 eV, where ε is 0.07 + 2.6i across c and −0.06 + 2.4i along c.", "The remaining notes are on the crystal's structure and ground state.", "The crystal lies 36 meV per atom above another structure of this formula, one from the Materials Project in space group R3."]}, "run_times": {"this_property": ["r²SCAN single point with independent-particle optics (4 atoms, 864 k-points, 52 bands, k·p interpolation between the k-points): 79 s on 4 vCPUs (Intel Xeon)."]}}